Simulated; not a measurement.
{"formula": "Rb2Sc2UTe6", "space_group": "C2/m", "property": "magnetic ordering temperature, exchange couplings and magnons", "method": {"name": "r²SCAN+rVV10 fit to collinear orders' energies, with a classical Monte Carlo", "program": "The DFT code and UppASD 6.0.2", "known_error": "Our tests had too few crystals with such spins to give its error."}, "notes": ["These values belong to the calculated collinear order, which may well not be the real one, and another order would have others.", "The couplings are from the energies of collinear orders, with the relaxed crystal held. 10 runs were made, in cells of up to 22 atoms. The k-meshes have 24 to 32 points.", "The Curie–Weiss temperature is much rougher than an ordering temperature, and can have the wrong sign where couplings compete.", "With the same couplings, quantum spins S would have mean-field and Curie–Weiss temperatures (S + 1)/S times as large as these classical ones.", "The remaining notes are on the crystal's structure and ground state.", "A partly filled 5f shell has several states in r²SCAN, and a calculation can end in one that is up to 0.1 eV per atom above the lowest, with another gap and another ranking of the magnetic orders.", "The ground state's moments on uranium are the spins alone, without the orbital moments that spin–orbit coupling brings. The real moments on uranium, and their order, may be quite different, or they may vanish.", "Spin–orbit coupling, which is left out, splits the 5f bands of uranium, and may change the band gap markedly.", "With moments on an open 5f shell, the gap in r²SCAN+rVV10 was typically one to two thirds of HSE06's in our tests, both without spin–orbit coupling, which may narrow them.", "r²SCAN+rVV10 can choose the wrong magnetic order, or give one to a crystal that really has none."], "caution": "Some of these results are doubtful; see the notes after them.", "values": {"neel_temperature_K": null}, "structure": {"cell": {"a": 7.44, "b": 12.834, "c": 8.924, "beta": 105.44}, "sites": [["Rb", "4g", 0, 0.1631, 0], ["Sc", "4h", 0, 0.3328, 0.5], ["U", "2c", 0, 0, 0.5], ["Te", "4i", 0.2853, 0, 0.3057], ["Te", "8j", 0.2373, 0.1707, 0.6947]], "relaxed_in": "r²SCAN+rVV10", "starting_structure": "a calculated one from the Alexandria database"}, "ground_state": {"method": "r²SCAN+rVV10", "program": "dft", "energy_above_hull_meV_per_atom": 18, "magnetic_order": "antiferromagnetic"}, "notes_on_the_results": {"notes": ["Because of the f moments of U, none of the figures below is given as a value.", "They are fitted to E = −Σ J e·e over pairs of unit vectors, so a positive J favours parallel spins. There are 3 couplings, out to 8.9 Å, which take in those of longer bonds. Of the couplings, 1 is too small to tell from none, and taken as none. The fit misses the energies by 0.04 meV per spin, where those energies span 5.5 meV per spin. The spins are U 2.0 μB, by the orders' net moments. Spin–orbit coupling is left out, and the functional describes the f moments of U badly, so what follows may be far from the truth.", "The chief couplings in meV, each with the first atom's number of such neighbours and how their spins lie: U–U −1.25 (4 at 7.42 Å, half opposed), −1.48 (2 at 7.44 Å, opposed).", "All of one atom's couplings add up to: U +2.95 meV. In such a sum each counts as positive where it favours this order. In the model, parallel spins lie 5.5 meV per spin above this order, with the structure held.", "Cooled in UppASD, the model ends in a spiral or canted state, 0.53 meV per spin below this order. That gain is 26.3% of the cooled state's energy. In that state the U–U pairs at 7.42 Å that are parallel in this order have a mean cosine of −0.38, and the U–U pairs at 7.42 Å that are opposed in this order have a mean cosine of −0.47.", "In a classical Monte Carlo (UppASD) the cooled state orders at 4.7 K, against 15 K in mean field. That state isn't the collinear order that was calculated. In one direction its order has next to no stiffness, since its layers or chains are hardly coupled or since couplings cancel, and a lone layer or chain of such spins never quite orders. So the Monte Carlo's figure is only an estimate: the temperature at which the order spreads across the finite sample that was simulated, or across one of its layers. Whether and where the real crystal orders would depend on its anisotropy and on quantum fluctuations, which are left out. The Curie–Weiss temperature is −31 K for these classical spins."]}, "run_times": {"this_property": ["r²SCAN+rVV10 single point, 10 runs (22 atoms, spin-polarised): from 14 s (32 k-points) to 75 s (24 k-points) on 16 vCPUs, summing to 7.3 min.", "UppASD, classical Heisenberg Monte Carlo temperature scan with the model's ground state (2 spins and 6 couplings per cell, supercells of some thousands of spins): 43 s on 16 vCPUs (AMD EPYC).", "Together these used 2.1 vCPU-hours."]}}